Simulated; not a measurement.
{"formula": "Mn2Fe4Al2C", "space_group": "P4/mmm", "property": "electric field gradients and quadrupole couplings", "method": {"name": "r²SCAN", "program": "dft", "known_error": "In our tests on 74 crystals, none a known magnet or with a U, 83 quadrupole couplings lay typically 10% from the measured ones, but small ones can be far off, and in four salts with nearly degenerate d orbitals Fe's Mössbauer splittings were mostly 1.6 to 3 times too large."}, "notes": ["The gradients are for atoms at rest. Vzz is the tensor's principal value of largest size. A coupling is the size of eQVzz/h, for the isotope's tabulated quadrupole moment Q (Stone, IAEA, INDC(NDS)-0833, 2021). A site's number counts its element's sites in the structure's order.", "The gradients are those of the magnetic state, whose order, uneven filling of the orbitals or slight distortion can give a site a gradient or an asymmetry that the structure's symmetry forbids. Where it makes a site's atoms differ, the largest is given. An NQR line leaves out the hyperfine field of that order, which would split it.", "The remaining notes are on the crystal's structure and ground state.", "r²SCAN puts the magnetic metals Cr, Fe and Co too low in energy beside many of their compounds, so one that has been made can seem unstable, most of all where that element is among its competing phases.", "r²SCAN can give a metal moments that are too large, or that the real one lacks, and can choose the wrong order."], "caution": "Some of these results are doubtful; see the notes after them.", "structure": {"cell": {"a": 3.992, "c": 6.73}, "sites": [["Mn", "2e", 0, 0.5, 0.5], ["Fe", "2f", 0, 0.5, 0], ["Fe", "2g", 0, 0, 0.2162], ["Al", "2h", 0.5, 0.5, 0.2326], ["C", "1b", 0, 0, 0.5]], "relaxed_in": "r²SCAN", "starting_structure": "a calculated one, made by putting other elements into a structure from the Materials Project or the Crystallography Open Database and relaxing it with the learned potential PET-OMat"}, "values": {"sites": {"Mn": {"Vzz_1e21_V_per_m2": -7.59, "asymmetry": 0.05, "isotope": "55Mn", "quadrupole_coupling_size_MHz": 60.5, "highest_NQR_line_MHz": 18.1}, "Fe1": {"Vzz_1e21_V_per_m2": -6.66, "asymmetry": 0.15}, "Fe2": {"Vzz_1e21_V_per_m2": -3.32, "asymmetry": 0.0}, "Al": {"Vzz_1e21_V_per_m2": 0.13, "asymmetry": 0.0, "Vzz_axis": "along c", "isotope": "27Al", "quadrupole_coupling_size_MHz": 0.454, "highest_NQR_line_MHz": 0.136}, "C": {"Vzz_1e21_V_per_m2": -0.1, "asymmetry": 0.0}}}, "ground_state": {"method": "r²SCAN", "program": "dft", "energy_above_hull_meV_per_atom": 41, "magnetic_order": "ferromagnetic"}, "notes_on_the_results": {"notes": ["By Löwdin's projections, Al's p orbital along the axis of Vzz holds 0.87 electrons, and the two across it 0.94 each on average. These counts move charge from anions to cations, so they compare only between sites with like neighbours, and to about 0.03 electron. In our tests an imbalance of under 0.2 electron followed the gradient poorly.", "At Mn, Fe1, Fe2 and C, a coarser mesh of k-points may change the gradient by up to a quarter, or by 0.04 × 10²¹ V/m² where it is small."]}, "run_times": {"this_property": ["r²SCAN single point with electric field gradients, 2 runs (9 atoms, spin-polarised): 59 s (1,694 k-points) and 65 s (3,600 k-points) on 16 vCPUs (AMD EPYC).", "r²SCAN single point (9 atoms, 810 k-points, spin-polarised): 74 s on 4 vCPUs (AMD EPYC).", "Together these used 38 vCPU-minutes."]}}